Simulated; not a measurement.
{"formula": "Sc2HfZn2", "space_group": "Cmcm", "property": "optical response and colour of a metal", "method": {"name": "r²SCAN", "program": "dft", "known_error": "In our tests on 21 metals, its reflectance near 633 nm missed the measured one by 4 percentage points in the median, but by 19 to 28 in copper, TiN and AuAl₂, and in an earlier test by 38 in VN."}, "notes": ["The spectrum is that of independent particles, without local fields or spin–orbit coupling. The free electrons' damping isn't calculated, but taken as 0.1 eV. The transitions between bands are smeared by 0.1 eV, and their lifetimes, which would smooth peaks and dips, are left out.", "A reflectance is a flat surface's at normal incidence, and the colour is that of its mirror reflection in daylight. They and ε are means over polarisations. The film is free-standing and has that mean ε, and the sunlight is AM1.5G. The sphere is far smaller than the wavelength, and a value for a range is a mean over photon energy.", "The lowest plasmon is taken as the first energy at which ε₁ rises through zero with an ε₂ under 2, or under 5 if that zero is sharp. The strongest peak of energy loss can lie far higher. Over 8 eV ε₁ often grazes zero, so the plasmon can be many eV wide, and another zero could have counted. Its energy hasn't been tested against measurement."], "values": {"unscreened_plasma_energy_of_free_electrons_eV": 2.9, "least_unscreened_plasma_energy_over_polarisations_eV": 1.8, "polarisation_of_plasmon_and_onset": "along a", "lowest_plasmon_eV": 13.98, "interband_onset_eV": null, "reflectance_percent": {"450 nm": 52, "550 nm": 51, "633 nm": 52, "650 nm": 52}, "permittivity_at_633_nm": {"ε1": 2.8, "ε2": 20}, "interband_ε2": {"0.5 eV": 46, "0.75 eV": 28, "1 eV": 26, "1.25 eV": 23, "1.5 eV": 22, "2 eV": 20, "3 eV": 13, "5 eV": 6.8}, "colour_CIELAB": {"L*": 77, "a*": 0, "b*": 0, "C*": 0}, "sunlight_absorbed_by_an_opaque_piece_percent": 46, "daylight_through_a_10_nm_film_percent": 24, "width_of_hyperbolic_range_eV": 0.0, "absorption_of_a_small_sphere_in_water_um2_per_um3": {"400 to 700 nm": 16, "700 to 1350 nm": 5.4}, "mean_interband_ε2_from_800_to_2500_nm": 27}, "structure": {"cell": {"a": 3.325, "b": 24.379, "c": 4.725}, "sites": [["Sc", "4c", 0, 0.0462, 0.25], ["Sc", "4c", 0, 0.2362, 0.25], ["Hf", "4c", 0, 0.8524, 0.25], ["Zn", "4c", 0, 0.4492, 0.25], ["Zn", "4c", 0, 0.6419, 0.25]], "relaxed_in": "r²SCAN", "starting_structure": "a calculated one from the Alexandria database"}, "ground_state": {"method": "r²SCAN", "program": "dft", "energy_above_hull_meV_per_atom": 83, "magnetic_order": "none"}, "notes_on_the_results": {"notes": ["The free electrons' plasma energy is 2.90 eV (3.5 along a, 1.8 along b and 3.1 along c). The plasmon is given for light polarised along a, where the crystal conducts best. That polarisation's ε₁ first rises through zero at 0.79 eV, but with an ε₂ of 20 that is too damped to count as a plasmon. The lowest zero that is sharp, or has little loss, is the plasmon at 13.98 eV.", "Up to 8 eV, the mean ε₂ of the transitions between bands has a local peak of 7.6 at 6.6 eV. For light polarised along a, the ε₂ of the transitions between bands is already over 1 at 0.3 eV, the lowest energy that is looked at, so no onset is given. A clear window, in which it stays under 1 just above the plasmon, is looked for only where the plasmon lies under 5 eV.", "At 633 nm, depending on the polarisation, it reflects 54% along a, 51% along b and 51% along c, a contrast of 3 points.", "The absorption of a small sphere of it in water has no strong, clear peak between 0.5 and 5 eV, but rises to 72 μm² per μm³ by 5 eV. The sphere's plasmon needs ε₁ near −3.5 and a small ε₂.", "From 0.3 eV, the lowest energy that is looked at, to 0.95 eV, ε₁ is negative for one polarisation and positive for another, and that is the widest of several such stretches. But to count as hyperbolic it has to be larger in size than ε₂ in both, and no such range is 0.05 eV wide. Within that stretch it comes nearest at 0.83 eV, where ε is 2.2 + 18i along a, 7.3 + 36i along b and −5.8 + 28i along c."]}, "run_times": {"this_property": ["r²SCAN single point with independent-particle optics (10 atoms, 405 k-points, 160 bands, k·p interpolation between the k-points): 3.7 min on 4 vCPUs (Intel Xeon)."]}}